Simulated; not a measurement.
{"formula": "Nd2Ta2O7Cl2", "space_group": "C2/m", "property": "surface energy and band edges", "of": {"face": "(1 0 0)", "termination": "Cl (out of OCl), with Nd at 1.84 Å, O (out of OCl) at 2.09 Å and O at 3.40 Å beneath it as cut"}, "method": {"name": "r²SCAN on a slab, with HSE06 for the band edges that are marked so", "program": "our DFT code", "known_error": "In our tests on ten faces, ionisation energies were on average 0.4 eV off in HSE06 and 0.8 in r²SCAN, and up to 1.1 and 1.7 too low (MgO), and seven faces' affinities 0.3 and 0.4 eV off on average, and up to 0.9 and 1.2; the surface energy is untested."}, "notes": ["The cut isn't flat, but goes round some atoms.", "The cut breaks 7.4 Nd–Cl (2.87 Å) and 7.4 Nd–O (2.41 Å) bonds per nm², for the two new faces together.", "The band edges leave out the 4f levels of Nd, which may really lie in the gap and set the ionisation energy or the affinity.", "The slab is bare and stoichiometric. A learned potential (PET-OMat) chose its cut and starting positions, from which r²SCAN relaxed it, with its middle held. A reconstruction may have been missed.", "The values leave out spin–orbit coupling.", "The remaining notes are on the crystal's structure and ground state.", "Nd is calculated as trivalent, with its 4f electrons held in the core, so their moment and levels are left out. Its PAW file is pslibrary's, regenerated with an added f projector that was set by agreement with VASP.", "The gap in r²SCAN is usually too narrow, but the 4f levels that are left out, above all Pr's and Tb's, can really lie inside a wide gap, and make the real one narrower still.", "The ground state's values with spin–orbit coupling are our DFT code's without it, plus the changes that VASP finds in r²SCAN, since our DFT code can't add it with our PAW files that hold 4f electrons in the core."], "structure": {"cell": {"a": 15.408, "b": 3.923, "c": 6.912, "beta": 113.61}, "sites": [["Nd", "4i", 0.3085, 0, 0.3358], ["Ta", "4i", 0.0344, 0, 0.2977], ["O", "2a", 0, 0, 0], ["O", "4i", 0.0809, 0, 0.6528], ["O", "4i", 0.1741, 0, 0.4298], ["O", "4i", 0.4553, 0, 0.6638], ["Cl", "4i", 0.3219, 0, 0.9333]], "relaxed_in": "r²SCAN", "starting_structure": "a calculated one from the Materials Project", "slab": {"atoms": 39, "thickness_A": 21.2, "surface_cell": {"a": 3.92, "b": 6.91, "gamma": 90.0}}}, "values": {"surface_energy_J_per_m2": 0.76, "ionisation_energy_eV": 8.1, "electron_affinity_eV": 4.42, "ionisation_energy_hse06_eV": 8.82, "electron_affinity_hse06_eV": 4.14, "gap_at_face_eV": 3.67, "tensile_surface_stress_averaged_over_directions_N_per_m": 1.0, "outer_atoms_move_out_from_slab_middle_A": {"Cl": -0.14}}, "ground_state": {"method": "r²SCAN", "program": "our DFT code", "energy_above_hull_meV_per_atom": 0, "magnetic_order_without_4f_moments": "none"}, "run_times": {"this_property": ["The learned potential PET-OMat, first guess at the structure, which DFT may not use (13 atoms): 7 s on 4 vCPUs (Intel Xeon).", "The learned potential PET-OMat, screening and relaxations of candidate slabs, 3 runs (at most 128 atoms): from 50 s (1 face) to 9.4 min (14 faces) on 16 vCPUs, summing to 11 min.", "Our DFT code, r²SCAN relaxation in a fixed cell (26 atoms, 15 k-points, cell with vacuum, 7 steps): 86 s on 4 vCPUs (Intel Xeon Platinum 8175M).", "Our DFT code, r²SCAN relaxation in a fixed cell, 5 runs (cell with vacuum): from 29 s (39 atoms, 15 k-points, 6 steps) to 1.8 min (117 atoms, 6 k-points, 9 steps) on 16 vCPUs (Intel Xeon), summing to 5.2 min.", "Our DFT code, r²SCAN single point, 6 runs: from 20 s (13 atoms, 78 k-points) to 2.3 min (26 atoms, 18 k-points, cell with vacuum) on 4 vCPUs, summing to 5.0 min.", "Our DFT code, r²SCAN single point, 6 runs (cell with vacuum): from 13 s (78 atoms, 2 k-points) to 49 s (65 atoms, 12 k-points) on 16 vCPUs (Intel Xeon), summing to 3.1 min.", "Our DFT code, r²SCAN single point with band energies, 3 runs (cell with vacuum): from 37 s (39 atoms, 18 k-points, bands at 26 k-points) to 2.5 min (117 atoms, 6 k-points, bands at 17 k-points) on 16 vCPUs (Intel Xeon), summing to 4.5 min.", "Our DFT code, r²SCAN single point with band energies, 2 runs (13 atoms, bands at 1 k-point): 12 s (36 k-points) and 15 s (48 k-points) on 4 vCPUs (Intel Xeon).", "Our DFT code, HSE06 single point with band energies (13 atoms, 36 k-points, bands at 3 k-points): 46 s on 16 vCPUs (Intel Xeon).", "Our DFT code, HSE06 single point, 3 runs (cell with vacuum): from 4.8 min (26 atoms, 8 k-points) to 97 min (78 atoms, 2 k-points) on 16 vCPUs (Intel Xeon), summing to 1.9 h.", "Together these used 37 vCPU-hours.", "These runs were for 3 cuts of its faces together."]}}